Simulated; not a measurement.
{"formula": "CmCr2B6", "space_group": "Immm", "property": "orbital make-up of the electronic states", "method": {"name": "r²SCAN, with Löwdin's projections of the states", "program": "our DFT code", "known_error": "In our tests on 61 crystals, our DFT code and VASP agreed within 0.05 eV on a centre and 1 point on a share nine times in ten, but another choice of orbitals often changes a share by 10 to 60% of itself, and typically moves a centre by 0.1 eV, or by 0.3 for an early metal's d and 0.7 for a metal's p."}, "notes": ["Our DFT code projects the states on free atoms' orbitals, made orthogonal by Löwdin's method, and our own script averages over energy, so counts and shares are approximate.", "A shell's centre is the mean energy of the middle 80% of its filled states, over all its element's atoms, and its marks are the means around their 10% and 90% points. Its count includes its share of the bonds, so a formally empty shell has one too.", "Energies are from the Fermi level, and states are counted down to −12 eV, or −17 for Cm 6d, Cr 3d and B 2p. A shell may have gaps between its marks, so its centre is a mean and needn't be a level. Weight in a distant band can pull a mark far out, and the centre too.", "In reality the 5f states of Cm are much changed by spin–orbit coupling and by correlation, which are left out, so their figures are only a rough guide.", "Densities of states are of both spins, and are converged to about 5%, except beside narrow peaks and in dips. Those at the Fermi level are averaged over about 0.1 eV, so beside a steep edge they take in its tail.", "The rest of the states lies in shells that aren't named, such as most elements' outer s, or in no orbital, as between the atoms. Most metals' empty p shells aren't projected on, so their neighbours' counts and shares take in part of that weight.", "The d shell of Cm is wide enough to take in part of the neighbours' states, so its weight in the filled states and at the Fermi level can be too high.", "The remaining notes are on the crystal's structure and ground state.", "Nearly all the compounds of Cm from which the hull is built are copies of like elements' compounds, so a missing competing phase is likelier than usual.", "r²SCAN can give a metal moments that are too large, or that the real one lacks, and can choose the wrong order."], "structure": {"cell": {"a": 3.061, "b": 6.519, "c": 8.288}, "sites": [["Cm", "2a", 0, 0, 0], ["Cr", "4j", 0.5, 0, 0.3445], ["B", "4h", 0, 0.1409, 0.5], ["B", "8l", 0, 0.2373, 0.3033]], "relaxed_in": "r²SCAN", "starting_structure": "a calculated one, made by putting other elements into a structure from the Materials Project or the Crystallography Open Database, with its cell estimated from like compounds, by learned potentials and a fit to DFT's volumes"}, "values": {"filled_shells": {"Cm 6d": {"electrons_per_atom": 2.1, "centre_eV": -4.33, "lower_mark_eV": -10.8, "upper_mark_eV": -1.0}, "Cm 5f": {"electrons_per_atom": 7.2, "centre_eV": -2.99, "lower_mark_eV": -3.6, "upper_mark_eV": -2.2}, "Cr 3d": {"electrons_per_atom": 5.1, "centre_eV": -2.91, "lower_mark_eV": -7.3, "upper_mark_eV": -0.5}, "B 2p": {"electrons_per_atom": 2.4, "centre_eV": -5.13, "lower_mark_eV": -9.9, "upper_mark_eV": -2.1}}, "states_at_the_fermi_level_per_eV_per_atom": 0.33, "mean_states_per_eV_per_atom_in_ranges_from_the_fermi_level": {"−1.5 to 0 eV": 0.33, "−0.3 to 0 eV": 0.34, "0 to 0.3 eV": 0.41, "0 to 1.5 eV": 0.48}, "shares_at_the_fermi_level_percent": {"Cr 3d": 65, "B 2p": 20, "Cm 5f": 7, "Cm 6d": 6, "the rest": 3}, "states_at_the_fermi_level_per_eV_per_atom_of_its_element": {"Cm 6d": 0.17, "Cm 5f": 0.2, "Cr 3d": 0.97, "B 2p": 0.098}}, "ground_state": {"method": "r²SCAN", "program": "our DFT code", "energy_above_hull_meV_per_atom": 0, "magnetic_order": "ferrimagnetic"}, "notes_on_the_results": {"notes": ["Within 1.5 eV of the Fermi level the density of states, per eV and atom and averaged over about 0.1 eV, is highest (0.59) at +1.40 eV. Within 1.5 eV of the Fermi level it is lowest (0.28) at −1.45 eV."]}, "run_times": {"this_property": ["Our DFT code, r²SCAN single point with density of states (9 atoms, 13×13×13 k-mesh, 24×24×24 k-mesh for the density of states, spin-polarised): 2.2 min on 16 vCPUs (Intel Xeon)."]}}